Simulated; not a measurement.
{"formula": "ZrAg4", "space_group": "I4/m", "property": "optical response and colour of a metal", "method": {"name": "r²SCAN", "program": "dft", "known_error": "In our tests on 21 metals, its reflectance near 633 nm missed the measured one by 4 percentage points in the median, but by 19 to 28 in copper, TiN and AuAl₂, and in an earlier test by 38 in VN."}, "notes": ["The spectrum is that of independent particles, without local fields or spin–orbit coupling. The free electrons' damping isn't calculated, but taken as 0.1 eV. The transitions between bands are smeared by 0.1 eV, and their lifetimes, which would smooth peaks and dips, are left out.", "A reflectance is a flat surface's at normal incidence, and the colour is that of its mirror reflection in daylight. They and ε are means over polarisations. The film is free-standing and has that mean ε, and the sunlight is AM1.5G. The sphere is far smaller than the wavelength, and a value for a range is a mean over photon energy.", "r²SCAN puts the filled d bands of Ag too high, so any transitions from them begin too low, in a true metal by some tenths of an eV.", "The lowest plasmon is taken as the first energy at which ε₁ rises through zero with an ε₂ under 2, or under 5 if that zero is sharp. The strongest peak of energy loss can lie far higher. Over 8 eV ε₁ often grazes zero, so the plasmon can be many eV wide, and another zero could have counted. Its energy hasn't been tested against measurement."], "caution": "The crystal's structure or ground state is in some doubt; see the notes after the results.", "values": {"unscreened_plasma_energy_of_free_electrons_eV": 3.33, "least_unscreened_plasma_energy_over_polarisations_eV": 2.83, "polarisation_of_plasmon_and_onset": "along c", "lowest_plasmon_eV": 9.74, "interband_onset_eV": null, "reflectance_percent": {"450 nm": 50, "550 nm": 52, "633 nm": 59, "650 nm": 60}, "permittivity_at_633_nm": {"ε1": -4.8, "ε2": 20}, "interband_ε2": {"0.5 eV": 27, "0.75 eV": 25, "1 eV": 34, "1.25 eV": 40, "1.5 eV": 33, "2 eV": 19, "3 eV": 11, "5 eV": 7.5}, "plasmonic_quality_−ε1/ε2_at_633_nm": 0.24, "colour_CIELAB": {"L*": 78, "a*": 3, "b*": 5, "C*": 6}, "sunlight_absorbed_by_an_opaque_piece_percent": 43, "daylight_through_a_10_nm_film_percent": 27, "width_of_hyperbolic_range_eV": 0.0, "absorption_of_a_small_sphere_in_water_um2_per_um3": {"400 to 700 nm": 18, "700 to 1350 nm": 3.9}, "mean_interband_ε2_from_800_to_2500_nm": 32}, "structure": {"cell": {"a": 6.614, "c": 4.106}, "sites": [["Zr", "2a", 0, 0, 0], ["Ag", "8h", 0.2, 0.3987, 0]], "relaxed_in": "r²SCAN", "starting_structure": "a calculated one from the Alexandria database"}, "ground_state": {"method": "r²SCAN", "program": "dft", "energy_above_hull_meV_per_atom": 28, "magnetic_order": "none"}, "notes_on_the_results": {"notes": ["The free electrons' plasma energy is 3.33 eV (2.8 across c and 4.2 along c). The plasmon is given for light polarised along c, where the crystal conducts best. That polarisation's ε₁ first rises through zero at 0.62 eV, but with an ε₂ of 28 that is too damped to count as a plasmon. The lowest zero that is sharp, or has little loss, is the plasmon at 9.74 eV.", "Up to 8 eV, the mean ε₂ of the transitions between bands has a local peak of 41 at 1.2 eV. For light polarised along c, the ε₂ of the transitions between bands is already over 1 at 0.3 eV, the lowest energy that is looked at, so no onset is given. A clear window, in which it stays under 1 just above the plasmon, is looked for only where the plasmon lies under 5 eV.", "At 633 nm, depending on the polarisation, it reflects 57% across c and 64% along c, a contrast of 7 points.", "The absorption of a small sphere of it in water has no strong, clear peak between 0.5 and 5 eV, but rises to 71 μm² per μm³ by 5 eV. The sphere's plasmon needs ε₁ near −3.5 and a small ε₂.", "From 1.23 eV to 1.77 eV, ε₁ is negative for one polarisation and positive for another, and that is the widest of several such stretches. But to count as hyperbolic it has to be larger in size than ε₂ in both, and no such range is 0.05 eV wide. Within that stretch it comes nearest at 1.46 eV, where ε is 4.6 + 32i across c and −5.6 + 38i along c.", "The remaining notes are on the crystal's structure and ground state.", "Another structure of this formula, one built by analogy with a form of ZrAu₄, in space group Pnma, lies 14 meV per atom below the crystal."]}, "run_times": {"this_property": ["r²SCAN single point with independent-particle optics (5 atoms, 768 k-points, 384-point k-mesh for the optics, 77 bands, k·p interpolation between the k-points): 35 s on 4 vCPUs (AMD EPYC)."]}}